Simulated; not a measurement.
{"formula": "Sr2CrPt4Ge3", "space_group": "P-4m2", "property": "magnetic moments under pressure", "method": {"name": "r²SCAN, from cells of slightly less and more volume with the shape and atoms relaxed, at 0 K", "program": "dft", "known_error": "In our tests of r²SCAN on three strongly magnetic metals, the net moment's fall with pressure was within 12% of the measured one in two of them, but three times too small in YFe₂, and in 29 crystals whose d ln m/d ln V was 1 or more, another meta-GGA found no magnetic order in half, and typically differed by a factor of two in the rest."}, "notes": ["The values leave out spin–orbit coupling.", "The remaining notes are on the crystal's structure and ground state.", "r²SCAN puts the magnetic metals Cr, Fe and Co too low in energy beside many of their compounds, so one that has been made can seem unstable, most of all where that element is among its competing phases.", "r²SCAN can give a metal moments that are too large, or that the real one lacks, and can choose the wrong order."], "structure": {"cell": {"a": 4.305, "c": 10.563}, "sites": [["Sr", "2g", 0, 0.5, 0.2507], ["Cr", "1a", 0, 0, 0], ["Pt", "1c", 0.5, 0.5, 0.5], ["Pt", "1d", 0, 0, 0.5], ["Pt", "2g", 0, 0.5, 0.8662], ["Ge", "1b", 0.5, 0.5, 0], ["Ge", "2g", 0, 0.5, 0.6297]], "relaxed_in": "r²SCAN", "starting_structure": "a calculated one from the Alexandria database"}, "values": {"log_moment_slope_with_log_volume": 0.43, "hydrostatic_bulk_modulus_GPa": 107}, "ground_state": {"method": "r²SCAN", "program": "dft", "energy_above_hull_meV_per_atom": 55, "magnetic_order": "antiferromagnetic"}, "notes_on_the_results": {"notes": ["With 2% less and more volume (steps of 0.02 in ln V), and the shape and atoms relaxed, in the same magnetic order, the pressure changes by +2.24 and −2.06 GPa, which is a bulk modulus of 107 GPa. Each 1% of volume changes a by 0.44% and c by 0.13%.", "The integral of the spin density's size, which is 0.46 μB per atom, changes by −0.95% when squeezed and by +0.78% when stretched, so d ln m/d ln V is 0.43."]}, "run_times": {"this_property": ["r²SCAN relaxation in a fixed cell, 5 runs (20 atoms, 243 k-points, spin-polarised): from 66 s to 2.0 min (both of those: 4 steps) on 16 vCPUs (Intel Xeon), summing to 7.0 min."]}}